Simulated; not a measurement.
{"formula": "MgFe2Pt9", "space_group": "P4/mmm", "property": "magnetocrystalline anisotropy and orbital moments", "method": {"name": "r²SCAN with spin–orbit coupling, in the projected form, by second variation, summed by tetrahedra", "program": "dft", "known_error": "On 20 ferromagnetic metals in our tests, given their measured structures and orders, it had the measured easy direction for 16 and the anisotropy constant within a factor of two for 10, but another order can reverse its sign. r²SCAN has no unique form for spins that can tilt. On 60 random magnets with small cells, in the DFT code but with smearing, older PAW data and coarser k-meshes, the spin–orbit part in its multicollinear form, which we trust less, differed from the projected form's by a median of 21%, and had the other sign for 6. In the projected form, second variation came within 10% of self-consistent runs for 56 of the 58 of those that had both."}, "notes": ["These values belong to the calculated collinear order, which may well not be the real one, and another order would have others.", "In the calculated order, spins are opposed in all of the Fe–Fe pairs at 3.86 Å and in none at 3.91 Å. The real crystal's pattern can be another.", "With so heavy an element, second variation can be a third off a self-consistent result.", "The anisotropy is for 0 K, and includes the dipolar energy. We haven't tested the orbital moments against measurements.", "An element's sites are numbered as they come in the structure.", "The remaining notes are on the crystal's structure and ground state.", "r²SCAN can give a metal moments that are too large, or that the real one lacks, and can choose the wrong order."], "caution": "The crystal's structure or ground state is in some doubt; see the notes after the results.", "structure": {"cell": {"a": 3.906, "c": 11.656}, "sites": [["Mg", "1a", 0, 0, 0], ["Fe", "2g", 0, 0, 0.3342], ["Pt", "1c", 0.5, 0.5, 0], ["Pt", "2e", 0, 0.5, 0.5], ["Pt", "2h", 0.5, 0.5, 0.3352], ["Pt", "4i", 0, 0.5, 0.1717]], "relaxed_in": "r²SCAN", "starting_structure": "a calculated one from the Alexandria database"}, "values": {"anisotropy_constant_MJ_per_m3": -0.32, "anisotropy_energy_meV_per_magnetic_atom": -0.18, "easy_plane_at_right_angles_to": "c", "direction_is_clear_of_the_k_point_error": true, "orbital_moments_μB": {"spins along c": {"Fe": 0.059, "Pt1": 0.023, "Pt3": 0.053, "Pt4": 0.046}, "spins along a": {"Fe": 0.048, "Pt1": 0.035, "Pt3": 0.03, "Pt4": 0.054}}}, "ground_state": {"method": "r²SCAN", "program": "dft", "energy_above_hull_meV_per_atom": 0, "magnetic_order": "antiferromagnetic", "kind_of_order_is_decided_in_this_method": false}, "notes_on_the_results": {"notes": ["Spin–orbit coupling is added to the collinear state by second variation. In r²SCAN the spin moments within atomic spheres are Fe ±3.59, Pt1 ±0.17, Pt3 ±0.23, Pt4 ±0.25 μB.", "The spins lie in the plane at right angles to c. Along c they cost 0.176 meV per magnetic atom more, so K = −0.318 MJ/m³, to within about 0.126 from the k-points and how they are summed.", "In meV per magnetic atom, the energy along a less that along c is made of −0.212 from spin–orbit coupling in second variation with smearing, +0.139 from removing the smearing and −0.103 from the dipolar fields between the atoms (without a sample's shape). Half the change in each element's spin–orbit energy is Mg +0.000, Fe +0.138, Pt −0.436. That splits what two elements cause together equally between them, and would add up to the first part if second order were exact. Here the shares add up to −0.299, which is far from it, so they are at best a rough guide to which element causes the anisotropy.", "Orbital moments are means over a site's atoms, projected on orthogonalised (Löwdin) atomic orbitals, in second variation, and positive where parallel to the atom's spin.", "The dipolar part is summed over the spin density of the run without spin–orbit coupling. It leaves out each atom's field on itself, taking an atom to be all the points that lie nearest to it. With touching spheres as the atoms, it would be −0.104 meV per magnetic atom, in place of −0.103.", "In its projected form, r²SCAN sees the spin density only along the direction that is being tested, so a tilt of the spins away from that direction has no exchange field.", "The finest k-mesh has 2,700 points. The directions' energies are summed on it by tetrahedra, which have no smearing but converge more slowly with the k-mesh. The density, the spin and orbital moments and the elements' shares have a Gaussian smearing of 0.1 eV. The PAW data and the cutoff, of 627 eV, are the defaults of the DFT code.", "The remaining notes are on the crystal's structure and ground state.", "The magnetic order is undecided, since the lowest states are too close to rank with confidence."]}, "run_times": {"this_property": ["r²SCAN single point (24 atoms, 100 k-points, spin-polarised): 47 s on 8 vCPUs (Intel Xeon).", "NumPy and SciPy, dipolar sum over the spin density: 13 s on 8 vCPUs (Intel Xeon).", "r²SCAN single point with force-theorem magnetic anisotropy, continued from the converged state, 3 runs (24 atoms, 100 k-points, spin-polarised): from 3.1 min to 15 min (2,700-point k-mesh for the non-self-consistent bands) on 8 vCPUs (Intel Xeon), summing to 26 min.", "Together these used 3.6 vCPU-hours."]}}